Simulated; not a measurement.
{"material": "amorphous Ge₄₇Se₃₁Te₂₂", "family": "infrared chalcogenide glasses", "design": {"base": "Ge", "second": "Se", "second_percent": 31, "third": "Te", "third_percent": 22, "fourth": null, "fourth_percent": 0}, "nominal_atomic_percent": {"Ge": 47.0, "Se": 31.0, "Te": 22.0}, "method": "One cell of this glass, which learned potentials quenched from the melt and DFT then relaxed. One cell's values scatter about the glass's. The melts were cooled under a load, which was chosen to bring six trial glasses near their measured densities. So fast a quench leaves more disorder than a real glass has, and the composition may really crystallise or unmix. VASP then calculated the cells in r²SCAN+rVV10 at one k-point, without spin. A cell counts as relaxed if no force is over 0.15 eV/Å. A learned potential proposes how the ions follow a strain or a field, and directions in which it slides are pinned. That can leave one cell's modulus a fifth too high. The moduli are Voigt's averages, an upper bound. Neighbours are counted within 0.4 Å of the sum of their covalent radii but not across four-membered rings, and their means are over the atoms. The mean bond length averages each kind of bond's median. The formation energy is from the elements' crystals and molecules, whose runs had their own cutoff and k-meshes, with no correction. The electrons' responses are plain r²SCAN's. The spectrum is of independent electrons on a finer mesh, with the empty bands raised by HSE06's shift. Tauc's line is fitted where α is 100,000 to 400,000 per cm. The index is at 1550 nm, from that spectrum alone. The index leaves out the defects' absorption, below the Tauc gap or under 0.25 eV in r²SCAN. A nearly gapless cell's index can be a fifth from the others'.", "check_against_measurements": {"summary": "Against measurements on chalcogenide films and glasses, this method's mean error, and its root-mean-square error in a change, were: density 3% low and 4% (32 cases, and 1 with no value); Young's modulus 14% low and 20% (32 cases); index 7% high and 11% (18 cases); dielectric constant κ 4% high and 24% (8 cases, and 2 with no value); Tauc gap 22% low and 29% (27 cases). Over amorphous materials of all sorts, they were 1% high and 2% for 50 bond lengths, and 1% high and 13% for 53 coordination numbers. Between like materials the Tauc gap did no better than predicting no change. There were too few cases to judge dielectric constant κ. No formation energy or thermal conductivity was compared.", "properties": {"density": {"bar": "met", "least_change_taken_as_resolved": "10%"}, "Young's modulus": {"bar": "missed, with an error in a change of 20%, against a bar of 13% and 44% for predicting no change", "least_change_taken_as_resolved": "22%"}, "refractive index": {"bar": "missed, with an error in a change of 11%, against a bar of 3.5% and 22% for predicting no change", "least_change_taken_as_resolved": "13%"}, "mean bond length": {"bar": "missed, with an error in a change of 2.7% among films, against a bar of 2% and 22% for predicting no change", "least_change_taken_as_resolved": "4%"}, "mean coordination number": {"bar": "missed, with an error in a change of 13% (15% among films), against a bar of 10% and 69% for predicting no change", "least_change_taken_as_resolved": "17%"}}, "failed": {"Tauc gap, between like materials": "an error in a change of 29%, against a bar of 9% and 24% for predicting no change"}}, "atoms_in_the_cell": {"Ge": 47, "Se": 31, "Te": 22}, "density_g_per_cm3": 5.143, "youngs_modulus_gpa": 30.149, "mean_coordination": 2.92, "mean_bond_length_angstrom": 2.58, "formation_energy_ev_per_atom": -0.054, "static_dielectric_constant": 22.425, "refractive_index": 3.937, "tauc_gap_ev": 0.77, "bulk_modulus_gpa": 23.763, "shear_modulus_gpa": 11.699, "electronic_dielectric_constant": 12.672, "hse06_gap_between_levels_at_gamma_ev": 0.818, "failures": [], "structure_from_the_learned_potential": {"cubic_cell_side_angstrom": 14.058, "positions_angstrom": {"Ge": [[0.399, 10.74, 11.413], [2.359, 2.531, 5.809], [8.592, 10.262, 9.327], [12.946, 3.207, 4.065], [4.686, 6.537, 2.229], [4.535, 0.931, 11.715], [3.589, 11.612, 3.95], [2.839, 5.298, 9.007], [2.763, 0.547, 1.144], [0.092, 8.598, 0.448], [8.908, 8.21, 6.528], [7.838, 5.586, 1.82], [8.025, 0.8, 13.308], [2.387, 9.896, 2.464], [4.544, 10.844, 7.994], [11.841, 2.816, 11.968], [1.035, 9.571, 6.0], [4.06, 2.005, 9.465], [6.459, 11.097, 11.998], [12.401, 9.777, 3.013], [10.327, 5.1, 8.904], [4.498, 7.743, 5.992], [13.54, 12.984, 0.47], [2.296, 3.567, 2.381], [6.464, 1.763, 6.737], [6.449, 9.345, 2.744], [9.858, 13.242, 13.065], [11.728, 11.601, 9.63], [3.104, 6.316, 13.196], [13.026, 0.623, 3.785], [13.836, 4.674, 13.832], [9.416, 1.122, 5.745], [8.512, 9.996, 1.531], [10.999, 2.529, 0.313], [1.014, 13.113, 10.453], [8.073, 11.64, 13.802], [1.212, 8.479, 8.17], [0.226, 6.755, 11.055], [12.401, 6.972, 5.98], [7.676, 1.607, 2.651], [8.359, 7.868, 12.174], [11.082, 13.872, 10.903], [6.548, 3.889, 11.923], [9.892, 4.895, 5.186], [5.958, 4.036, 5.703], [4.349, 12.491, 12.045], [12.9, 0.926, 7.527]], "Se": [[12.746, 9.716, 5.564], [8.551, 2.957, 0.251], [11.367, 13.828, 5.795], [13.127, 0.765, 11.845], [4.533, 9.05, 1.346], [10.112, 11.228, 7.794], [9.841, 9.491, 11.224], [6.9, 1.321, 11.237], [1.582, 5.745, 1.163], [1.018, 4.335, 4.463], [3.924, 5.206, 6.166], [3.632, 8.461, 8.426], [7.266, 12.114, 9.999], [10.853, 7.451, 8.013], [9.607, 2.776, 3.946], [3.221, 11.725, 10.001], [10.591, 6.874, 4.121], [7.238, 8.613, 8.376], [13.488, 9.32, 9.658], [0.582, 0.702, 5.71], [5.987, 5.876, 0.23], [6.799, 7.146, 3.63], [0.677, 1.734, 1.521], [1.948, 4.866, 11.612], [8.609, 1.977, 7.803], [2.311, 8.175, 4.506], [4.869, 0.413, 7.867], [9.989, 2.022, 10.692], [0.636, 6.233, 7.945], [12.828, 6.889, 13.15], [13.643, 12.646, 8.393]], "Te": [[1.698, 2.784, 8.598], [2.529, 12.24, 14.004], [12.578, 10.652, 13.361], [5.875, 8.575, 11.92], [5.921, 10.709, 4.855], [11.915, 3.965, 6.519], [8.892, 5.424, 11.374], [9.464, 7.775, 0.56], [5.806, 3.549, 3.158], [9.99, 11.038, 3.371], [14.037, 11.955, 2.968], [3.848, 0.163, 3.524], [4.158, 2.379, 13.863], [7.93, 5.517, 6.812], [2.405, 11.788, 6.338], [6.456, 13.44, 0.823], [11.901, 4.504, 1.851], [5.632, 4.107, 9.381], [10.955, 14.026, 1.314], [12.728, 4.57, 10.165], [2.105, 8.984, 12.561], [7.225, 14.006, 4.957]]}}, "structure_relaxed_by_dft": {"cubic_cell_side_angstrom": 14.093, "positions_angstrom": {"Ge": [[0.36, 10.497, 11.326], [2.563, 2.447, 5.672], [8.7, 10.465, 9.428], [13.215, 3.551, 3.908], [4.577, 6.327, 2.326], [4.606, 1.043, 11.676], [3.299, 11.527, 3.787], [2.806, 5.297, 8.893], [2.847, 0.555, 1.093], [0.09, 8.564, 0.358], [9.41, 8.23, 6.3], [7.717, 4.974, 2.049], [8.169, 0.874, 13.337], [1.767, 9.976, 2.328], [4.133, 10.851, 7.934], [11.872, 3.055, 12.374], [0.675, 9.577, 5.911], [4.177, 2.02, 9.344], [6.42, 11.188, 12.075], [12.151, 9.58, 3.148], [10.149, 5.063, 8.952], [5.068, 7.383, 5.922], [13.511, 12.97, 0.438], [2.603, 3.847, 2.278], [6.762, 1.754, 6.686], [6.192, 9.196, 2.673], [9.905, 13.221, 12.914], [11.863, 11.852, 9.771], [3.27, 6.166, 12.916], [13.289, 1.023, 3.401], [13.742, 4.76, 14.014], [9.707, 0.955, 5.794], [8.323, 9.92, 1.56], [11.267, 2.673, 0.877], [0.867, 12.946, 10.636], [8.065, 11.672, 13.886], [1.026, 8.505, 8.094], [0.16, 6.634, 10.906], [12.365, 6.65, 5.995], [8.115, 1.298, 2.756], [8.294, 7.888, 12.314], [11.365, 0.1, 10.886], [6.389, 4.067, 11.844], [9.528, 4.481, 6.09], [6.659, 4.057, 5.553], [4.349, 12.654, 11.984], [13.014, 0.867, 7.351]], "Se": [[12.412, 9.83, 5.652], [8.789, 2.956, 0.435], [11.591, 13.682, 5.691], [13.284, 1.091, 12.018], [4.242, 8.7, 1.439], [10.218, 11.524, 7.984], [9.84, 9.332, 11.186], [6.977, 1.577, 11.326], [1.779, 5.836, 0.896], [1.363, 4.428, 4.393], [4.433, 5.002, 5.975], [3.256, 8.727, 8.842], [7.372, 12.297, 10.175], [11.027, 7.289, 8.102], [9.828, 2.753, 4.16], [3.2, 12.479, 9.802], [10.07, 6.475, 4.637], [6.879, 9.528, 8.214], [13.31, 9.171, 9.646], [0.657, 0.804, 5.459], [6.055, 5.727, 0.44], [6.658, 7.084, 3.832], [0.86, 1.894, 1.546], [1.977, 4.752, 11.404], [8.934, 1.764, 7.881], [1.677, 8.327, 4.205], [5.088, 0.44, 7.798], [10.006, 2.103, 11.073], [0.632, 6.207, 7.788], [12.838, 6.88, 13.035], [13.795, 12.619, 8.403]], "Te": [[1.803, 2.763, 8.418], [2.611, 12.302, 13.939], [12.649, 10.614, 13.308], [5.84, 8.642, 11.898], [5.643, 10.724, 4.679], [12.391, 3.877, 6.436], [8.855, 5.42, 11.575], [9.462, 7.816, 0.572], [6.025, 3.033, 3.143], [9.679, 10.725, 3.616], [13.778, 11.835, 2.951], [3.848, 0.044, 3.445], [4.192, 2.419, 13.861], [7.264, 7.034, 7.659], [2.117, 11.785, 6.2], [6.542, 13.549, 0.835], [12.27, 5.337, 2.175], [5.749, 4.125, 9.202], [10.949, 13.804, 1.169], [12.584, 4.489, 10.172], [2.1, 8.856, 12.535], [7.551, 13.8, 5.074]]}}, "run_times": ["melt and quench on a learned NEP in LAMMPS, and an anneal on PET-MAD-S 1.6, 6 runs (100 atoms): 724 to 1,410 s each on 4 vCPUs (AMD EPYC, Intel Xeon).", "r²SCAN+rVV10 relaxation in VASP, 6 runs (100 atoms): 680 to 1,729 s each on 16 vCPUs (AMD EPYC, Intel Xeon).", "r²SCAN response to a field in VASP, 4 runs (100 atoms): 1,734 to 3,363 s each on 16 vCPUs (AMD EPYC, Intel Xeon).", "r²SCAN+rVV10 force constants in VASP, 4 runs (100 atoms): 454 to 689 s each on 16 vCPUs (AMD EPYC).", "r²SCAN+rVV10 elastic constants in VASP, 6 runs (100 atoms): 658 to 1,295 s each on 16 vCPUs (AMD EPYC, Intel Xeon).", "HSE06 levels in VASP, 4 runs (100 atoms): 156 to 221 s each on 16 vCPUs (AMD EPYC, Intel Xeon).", "r²SCAN optical spectrum in VASP, 4 runs (100 atoms): 342 to 605 s each on 16 vCPUs (AMD EPYC, Intel Xeon)."]}